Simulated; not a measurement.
{"title": "Selective deposition: the packing of a layer of Hhfac [hexafluoroacetylacetone (enol)] on amorphous Al₂O₃ with 7.2 OH per nm²", "series": [{"series": "Selective deposition: a layer of Hhfac [hexafluoroacetylacetone (enol)] on each surface", "what_changes": "the surface"}, {"series": "Selective deposition: a layer of each inhibitor on amorphous Al₂O₃ with 7.2 OH per nm²", "what_changes": "the inhibitor"}], "layer": "a layer of C₅HO₂F₆ from Hhfac, held by O–Al bonds, in place of some of the face's OH", "equation": "Hhfac + OH* → C₅HO₂F₆* + H₂O", "notation": "A star marks what is bound to the surface.", "method": {"slab": "The slab was cut from a glass that the learned potential PET-MAD-S 1.6 quenched from the melt, and that r²SCAN+rVV10 relaxed to zero stress. Its lower part is held, and carries three split water molecules. That potential placed the water, and annealed the slab, and r²SCAN+rVV10 then chose among several forms. For this record DFT relaxed all but the 52 held atoms of the slab's 111 (Al₃₆H₁₄O₆₁), in a periodic cell of 10.36 by 10.70 Å at 90° (1.11 nm²) that is 32.5 Å high.", "dft": "Plane-wave PAW DFT in our DFT code, with a cutoff of 570 eV (around which the plane waves fade out), the Γ point alone, Gaussian smearing of 0.01 eV and a dipole correction. Each gas is one molecule in a box, at the same cutoff. Structures were converged on r²SCAN+rVV10's own forces, nearly always to 0.04 eV/Å, and to 0.1 unless a doubt says otherwise, by our optimiser, in which a learned potential only chooses the next point. Each energy is then a single point with a search for lower electronic states, magnetic ones included. The values in HSE06-D3(BJ), optB88-vdW, rev-vdW-DF2 and ωB97M-V are such single points on r²SCAN+rVV10's structures, and not those methods' own minima or saddles. VASP 6.6.1 repeated r²SCAN+rVV10's single points, with its own PAW datasets and a cutoff of 600 eV.", "form": "Its form is the product of a first reaction on the clean face: condensation of its O–H with the face's O–H group. Our rule on r²SCAN+rVV10's rates picked it as the likeliest to last, of the forms that were calculated.", "search": "Molecules were added one at a time, from 333 starts in all, which the potential PET-MAD (PET-MAD-S 1.6, learned from r²SCAN without spin), with D3(BJ) added, relaxed and ranked. In that search each took the lowest site that was left, and the earlier ones kept theirs, though DFT may have preferred other sites at each coverage. The best were also annealed from 450 K with a second learned potential. At each listed coverage DFT took a few steps from the best few of each search, and relaxed the lowest. A lower packing may exist."}, "known_errors": ["This method's transition states missed our check against measurements: r²SCAN+rVV10 put 18 of 19, mostly of small molecules on silicon and metals, lower against the gas than experiments do, and was off by 0.38 eV on average (76% of their mean size, or 3.7 decades in a rate at 250 °C), and rev-vdW-DF2 by 0.30 eV (59%). A second check judged r²SCAN+rVV10's mean errors by pass marks that we fixed beforehand. Its measurements are mostly of small molecules, and its desorptions mostly of weakly bound ones, near 200 K. The 55 free-energy barriers to desorption from metals were 22% off, mostly too high, which passes, but is no better than guessing one value for all (rev-vdW-DF2 was 30% off, mostly too low, and misses). Without Au and Ag r²SCAN+rVV10's error is 32%, which would miss. The 31 on bare oxides and graphite were 18% off, which passes (rev-vdW-DF2 was 29% off, and misses). The 20 prefactors of desorption were 1.5 decades off, mostly too high, which only just passes, but is no better than guessing one value for all. The 16 free-energy barriers to a first reaction on metals were 26% off, mostly too low, which misses (rev-vdW-DF2 was 26% off, mostly too low, and misses). The 14 free-energy barriers to a layer's decomposition on metals were 51% off, mostly too high, which misses, and is no better than guessing one value for all (rev-vdW-DF2 was 50% off, and misses). The worst was four times too high, in a perfect layer that left its fragments no free site, and 3 more layers gave no value. The 10 chances that a precursor reacts at a collision were 4.2 decades off, too high in 8, which misses, and is no better than guessing one value for all (rev-vdW-DF2 was 4.0 decades off, too high in 8, and misses). About half of those references are our estimates from the dose that saturates a face, whereas the calculation is for its best site. The 12 chances that H₂ or CH₄ reacts at a collision with a metal were 1.6 decades off, too high in 12, which passes (rev-vdW-DF2 was 1.0 decades off, too high in 10, and passes). The 43 full layers' densities were 27% off, which misses. On metals the outcome was right for 42 of 43 molecules that react on heating, and 18 of 27 that leave whole, which misses. Another 5 of its slowest cases hadn't ended. No rate was checked for a precursor of Mo, Ru or Hf, on a native oxide, or for any precursor on a layer.", "Of 30 random early layers that were searched again, twice as hard and from another seed, 28 (nine on conductors) were compared in r²SCAN+rVV10, as the other two had since been given another form. The full layer's count changed in 10 (36%), by one molecule in seven and by two in three, so its density is rough. At the same coverage the mean energy of adding moved by 0.05 eV on average (4% of its mean size), either way. The first molecule's moved by over 0.1 eV in five, and by 0.69 eV (32%) at most.", "This is one patch of 1.1 nm² of one glass, whose sites differ from each other and from other patches'.", "Every molecule takes one form, that of the first on the clean face, and counts only if it lies about as close to the face as that. Later reactions, such as further bonds to the face or cross-links, are left out, as are the barriers to adding each molecule. The cell holds a whole number of molecules, so the density comes in steps of 0.90 per nm². A real layer has disorder and gaps that so small a cell can't show.", "Energies are electronic ones, extrapolated to no smearing, with no zero-point, thermal or entropy terms and no spin–orbit coupling. They hold for this slab and coverage, and the slab's size wasn't varied for this case.", "These are calculated steps on ideal slabs, and no forecast of whether or where a film grows, even where the methods agree. A rule that we built on such steps called 22 of 50 published cases of selective deposition rightly (44%), where always saying “no selectivity” gets 25.", "The Al₂O₃ slab isn't in its lowest form. The values here count from the slab as it was prepared, unless they say otherwise."], "coverages": {"about": "An energy of adding is the equation's, for each molecule that was added since the row before, and is negative where that is favourable. Heights are those of each molecule's top atom above the clean face's four highest heavy atoms. The hidden share and the widest opening (a circle's diameter) are of the molecules' van der Waals spheres, seen from straight above. The spacing is the mean distance to the nearest molecule's foot. Charges are Bader's, for each molecule's largest fragment. All but the energies are r²SCAN+rVV10's.", "in_order": [{"molecules": 0, "per_nm2": 0.0, "protons_on_the_face": {"O–H": 8}, "dipole_e_Å": -0.24, "levels_from_the_vacuum_eV": {"highest_filled": -6.73, "lowest_empty": -2.13}}, {"molecules": 1, "per_nm2": 0.9, "energy_of_adding_eV": {"r²SCAN+rVV10": -0.92, "rev-vdW-DF2": -0.71, "optB88-vdW": -0.99, "HSE06-D3(BJ)": -0.87, "ωB97M-V": -0.99, "r²SCAN+rVV10 in VASP": -0.93}, "bonds_to_the_face": {"O–Al": {"for_each_molecule": 1.0, "mean_Å": 1.8}}, "hydrogen_bonds": {"the face's O–H to its O": {"for_each_molecule": 1.0, "mean_Å": 1.82}}, "heights_Å": [3.0], "spacing_Å": 10.4, "hidden_share": 0.38, "widest_opening_Å": 5.7, "charge_e": -0.92, "protons_on_the_face": {"O–H": 7}, "dipole_e_Å": -0.31, "levels_from_the_vacuum_eV": {"highest_filled": -6.59, "lowest_empty": -3.5}}, {"molecules": 2, "per_nm2": 1.8, "bonds_to_the_face": {"O–Al": {"for_each_molecule": 1.0, "mean_Å": 1.83}}, "hydrogen_bonds": {"the face's O–H to its O": {"for_each_molecule": 1.5, "mean_Å": 1.76}}, "heights_Å": [2.9, 4.3], "spacing_Å": 5.8, "hidden_share": 0.71, "widest_opening_Å": 2.9, "charge_e": -0.89, "protons_on_the_face": {"O–H": 6}, "dipole_e_Å": -0.51, "levels_from_the_vacuum_eV": {"highest_filled": -7.15, "lowest_empty": -3.79}}, {"molecules": 3, "per_nm2": 2.7, "is": "the full layer", "bonds_to_the_face": {"O–Al": {"for_each_molecule": 1.3, "mean_Å": 1.84}}, "hydrogen_bonds": {"the face's O–H to its O": {"for_each_molecule": 1.0, "mean_Å": 1.76}}, "heights_Å": [2.5, 3.7, 4.3], "spacing_Å": 4.1, "hidden_share": 0.95, "widest_opening_Å": 1.4, "charge_e": -0.9, "protons_on_the_face": {"O–H": 5}, "dipole_e_Å": -0.69, "levels_from_the_vacuum_eV": {"highest_filled": -7.06, "lowest_empty": -4.25}}, {"molecules": 4, "per_nm2": 3.6, "is": "one more than the full layer", "bonds_to_the_face": {"O–Al": {"for_each_molecule": 1.2, "mean_Å": 1.83}}, "hydrogen_bonds": {"the face's O–H to its O": {"for_each_molecule": 0.8, "mean_Å": 2.16}}, "heights_Å": [3.4, 3.7, 4.6, 4.9], "spacing_Å": 3.8, "hidden_share": 0.99, "widest_opening_Å": 0.4, "charge_e": -0.9, "protons_on_the_face": {"O–H": 4}, "dipole_e_Å": -0.88, "levels_from_the_vacuum_eV": {"highest_filled": -6.79, "lowest_empty": -4.54}}]}, "full_layer": {"criterion": "By our own criterion the layer is full once further molecules would each gain over 1.0 eV less than the first, on average. That is, roughly and within bounds of our own, how much more weakly a molecule could bind and still be taken up and stay at 200 °C.", "molecules": 3, "per_nm2": 2.7, "count_by_each_method_among_the_listed_coverages": {"r²SCAN+rVV10": 3, "rev-vdW-DF2": 2, "optB88-vdW": 3, "HSE06-D3(BJ)": 2, "ωB97M-V": 2}}, "values": [{"quantity": "the energy of adding the first molecule", "eV": {"r²SCAN+rVV10": -0.92, "rev-vdW-DF2": -0.71, "optB88-vdW": -0.99, "HSE06-D3(BJ)": -0.87, "ωB97M-V": -0.99, "r²SCAN+rVV10 in VASP": -0.93}, "agreement": "The slab's 5 methods with dispersion agree on the sign, and span 0.28 eV, or 30% of r²SCAN+rVV10's value."}, {"quantity": "the mean energy of adding a molecule, up to the full layer", "eV": {"r²SCAN+rVV10": -0.64, "rev-vdW-DF2": -0.43, "optB88-vdW": -0.75, "HSE06-D3(BJ)": -0.45, "ωB97M-V": -0.65, "r²SCAN+rVV10 in VASP": -0.64}, "agreement": "The slab's 5 methods with dispersion agree on the sign, and span 0.32 eV, or 50% of r²SCAN+rVV10's value."}], "structure": {"about": "The full layer as r²SCAN+rVV10 relaxed it, in Å, without the hydrogens on carbon. The vacuum lies along +z.", "cell_in_the_plane": [[10.36, 0.0], [-0.07, 10.7]], "molecules": ["O 0.37 2.79 16.99; C 1.29 3.36 17.65; C 2.50 2.82 18.01; C 3.03 1.64 17.45; O 2.53 0.93 16.57; C 4.44 1.29 17.98; F 4.38 0.89 19.26; F 5.26 2.35 17.92; F 4.99 0.30 17.27; C 1.09 4.84 18.03; F 1.95 5.61 17.32; F -0.14 5.27 17.76; F 1.34 5.06 19.33", "O 0.47 8.74 17.85; C 1.14 8.74 18.89; C 2.54 8.55 19.02; C 3.37 8.37 17.94; O 3.04 8.43 16.72; C 4.81 7.97 18.22; F 5.26 8.43 19.39; F 5.63 8.38 17.25; F 4.88 6.61 18.25; C 0.40 8.96 20.23; F 0.69 7.97 21.09; F 0.79 10.12 20.79; F -0.92 8.99 20.07", "O 7.24 5.23 17.29; C 7.60 4.94 18.44; C 7.88 3.67 18.99; C 8.08 2.48 18.33; O 8.10 2.24 17.08; C 8.36 1.23 19.18; F 7.40 0.32 19.00; F 8.46 1.48 20.49; F 9.53 0.70 18.77; C 7.72 6.11 19.44; F 7.69 7.27 18.81; F 6.72 6.07 20.34; F 8.87 6.03 20.13"], "atoms_of_the_face_that_they_are_bonded_to": "Al 2.83 8.34 14.91; Al 9.38 2.63 15.79; Al 7.60 5.60 15.48"}, "run_times": ["search for a layer's packing with the learned potential PET-MAD and D3(BJ), 4 runs (125 to 167 atoms): 337 to 732 s each on 32 vCPUs (AMD EPYC, Intel Xeon).", "r²SCAN+rVV10 relaxation in our DFT code, with the learned potential PET-MAD choosing the steps, 3 runs (111 to 135 atoms): 14 to 124 s each on 16 vCPUs (AMD EPYC).", "r²SCAN+rVV10 single point in our DFT code, with a search for lower electronic states, 7 runs (111 to 159 atoms): 46 to 83 s each on 16 vCPUs (AMD EPYC).", "anneals by molecular dynamics, and relaxations with a learned potential, and not DFT, 4 runs (123 to 159 atoms): 137 to 161 s each on one shared H100.", "r²SCAN+rVV10 start of a relaxation in our DFT code, with the learned potential PET-MAD choosing the steps, 20 runs (123 to 159 atoms): 36 to 188 s each on 16 vCPUs (AMD EPYC, Intel Xeon).", "r²SCAN+rVV10 relaxation of a molecule in our DFT code, with the learned potential PET-MAD choosing the steps, 2 runs (3 to 15 atoms): 14 to 44 s each on 8 vCPUs (AMD EPYC, Intel Xeon).", "r²SCAN+rVV10 single point of a molecule in our DFT code, with a search for lower electronic states, 2 runs (3 to 15 atoms): 17 to 59 s each on 8 vCPUs (AMD EPYC).", "search for a layer's weakest molecule with the learned potential PET-MAD and D3(BJ) (153 atoms): 118 s on 16 vCPUs (AMD EPYC).", "rev-vdW-DF2 single point in our DFT code, with a search for lower electronic states, 6 runs (111 to 159 atoms): 40 to 108 s each on 16 vCPUs (AMD EPYC, Intel Xeon).", "optB88-vdW single point in our DFT code, with a search for lower electronic states, 6 runs (111 to 159 atoms): 38 to 176 s each on 16 vCPUs (AMD EPYC, Intel Xeon).", "HSE06-D3(BJ) single point in our DFT code, with a search for lower electronic states, 6 runs (111 to 159 atoms): 158 to 475 s each on 16 vCPUs (AMD EPYC, Intel Xeon).", "ωB97M-V single point in our DFT code, with a search for lower electronic states, 6 runs (111 to 159 atoms): 577 to 1,842 s each on 16 vCPUs (AMD EPYC, Intel Xeon).", "rev-vdW-DF2 single point of a molecule in our DFT code, with a search for lower electronic states, 2 runs (3 to 15 atoms): 11 to 40 s each on 8 vCPUs (AMD EPYC).", "optB88-vdW single point of a molecule in our DFT code, with a search for lower electronic states, 2 runs (3 to 15 atoms): 11 to 43 s each on 8 vCPUs (AMD EPYC, Intel Xeon).", "HSE06-D3(BJ) single point of a molecule in our DFT code, with a search for lower electronic states (15 atoms): 14 s on one H100.", "ωB97M-V single point of a molecule in our DFT code, with a search for lower electronic states (15 atoms): 22 s on one H100.", "HSE06-D3(BJ) single point of a molecule in our DFT code, with a search for lower electronic states (3 atoms): 12 s on 8 vCPUs (AMD EPYC).", "ωB97M-V single point of a molecule in our DFT code, with a search for lower electronic states (3 atoms): 29 s on 8 vCPUs (AMD EPYC)."]}